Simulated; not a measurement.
{"formula": "Y2VIr4Ge3", "space_group": "P-4m2", "property": "Bader charges", "method": {"name": "r²SCAN, with Bader's analysis of the density", "program": "our DFT code", "known_error": "In our tests on over 100 crystals, our DFT code's and VASP's mean charges of an element differed by 0.01 e in the median, and by about 0.3 e at most, in perchlorates, where our DFT code's match a calculation with all the electrons."}, "notes": ["Sites are numbered by element in the order of the structure's list, and are given only where an element's atoms differ by 0.05 e or more.", "A Bader charge is not an oxidation state: in a salt it's usually smaller, and in an alloy it also counts how the atoms share the space.", "Our own script averages the atoms' charges, and gives any maximum of the density on a bond between two like atoms of a non-metal or metalloid to those atoms.", "Electrons between the atoms, as in an electride, count as an atom's unless the density has a maximum there.", "The values leave out spin–orbit coupling.", "The remaining notes are on the crystal's structure and ground state.", "r²SCAN can give a metal moments that are too large, or that the real one lacks, and can choose the wrong order."], "caution": "The crystal's structure or ground state is in some doubt; see the notes after the results.", "values": {"mean_charges_e": {"Y": 1.81, "V": 1.13, "Ir": -1.34, "Ge": 0.2}, "charges_of_unlike_sites_e": {"Ir1": -0.92, "Ir2": -0.93, "Ir3": -1.75}, "mean_basin_volumes_Å3": {"Y": 14.9, "V": 10.8, "Ir": 22.8, "Ge": 14.7}}, "structure": {"cell": {"a": 4.106, "c": 10.457}, "sites": [["Y", "2g", 0, 0.5, 0.2561], ["V", "1a", 0, 0, 0], ["Ir", "1c", 0.5, 0.5, 0.5], ["Ir", "1d", 0, 0, 0.5], ["Ir", "2g", 0, 0.5, 0.8645], ["Ge", "1b", 0.5, 0.5, 0], ["Ge", "2g", 0, 0.5, 0.6318]], "relaxed_in": "r²SCAN", "starting_structure": "a calculated one from the Alexandria database"}, "ground_state": {"method": "r²SCAN", "program": "our DFT code", "energy_above_hull_meV_per_atom": 56, "magnetic_order": "antiferromagnetic", "kind_of_order_is_decided_in_this_method": false}, "notes_on_the_results": {"notes": ["The remaining notes are on the crystal's structure and ground state.", "The magnetic order is undecided, since the lowest states are too close to rank with confidence."]}, "run_times": {"this_property": ["Our DFT code, r²SCAN single point with Bader charges (20 atoms, 288 k-points, spin-polarised): 1.7 min on 16 vCPUs (Intel Xeon)."]}}